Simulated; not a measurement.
{"formula": "Na5NpO4", "space_group": "C2/m", "property": "relaxed structure and formation energy", "method": {"name": "r²SCAN", "program": "dft", "known_error": "On compounds of Pa to Cm in our tests, with or without rVV10, it missed over 50 measured formation enthalpies by 0.07 to 0.08 eV per atom and 147 volumes by 2.2% on average."}, "notes": ["A learned potential took the relaxation's first steps, and DFT finished it. No distortion of lower symmetry was looked for, except any that an order of spins or orbitals brings, so the crystal may be unstable against one.", "The values with spin–orbit coupling rest on a further run, with no atom moved and the spins started along c. All the others leave it out. With Pa to Cm we haven't tested the coupling's effect on the formation energy against measurement, and it can differ much between functionals and between programs.", "The hull is built from a list of measured and predicted phases of these elements, in the same method. Most of those were relaxed by a learned potential and then loosely by DFT, which in a few left the potential's cell as it was.", "In our tests the cohesive energies of Th to Cm missed by up to 1 eV per atom.", "A label such as Na1 counts that element's sites, in the structure's order.", "The formation energy is relative to bcc Na, α-Np and O₂ molecules.", "Our list of phases has no other structure of this formula, so none was compared.", "A partly filled 5f shell has several states in r²SCAN, and a calculation can end in one that is up to 0.1 eV per atom above the lowest, with another gap and another ranking of the magnetic orders.", "The moments on neptunium are the spins alone, without the orbital moment, which opposes the spin and is usually as large or larger. The real moments on neptunium, and their order, may be quite different, or they may vanish.", "Neptunium has no stable isotope, so this crystal is radioactive.", "Its gap is called direct or indirect in the zone of the magnetic cell, which is twice as large as the crystal's primitive cell and folds its bands. r²SCAN puts the filled 5f levels of neptunium too high and the empty ones too low, so the real gap may be much wider than r²SCAN's, as it was by 1.5 to 2 eV in our tests of three dioxides.", "Its two gaps alone don't show whether spin–orbit coupling has inverted the bands.", "With spin–orbit coupling a gap in r²SCAN is usually too narrow, unless the bands are inverted, so it needn't be nearer the real one than the gap without.", "r²SCAN can choose the wrong magnetic order, or give one to a crystal that really has none."], "caution": "Some of these results are doubtful; see the notes after them.", "structure": {"cell": {"a": 14.389, "b": 3.493, "c": 6.831, "beta": 99.77}, "sites": [["Na", "2a", 0, 0, 0], ["Na", "4i", 0.3218, 0, 0.6355], ["Na", "4i", 0.3396, 0, 0.2041], ["Np", "2c", 0, 0, 0.5], ["O", "4i", 0.1529, 0, 0.5728], ["O", "4i", 0.4944, 0, 0.7264]], "relaxed_in": "r²SCAN", "before_relaxation": {"source": "a calculated one from the Alexandria database", "space_group": "C2/m", "cell": {"a": 14.451, "b": 3.491, "c": 6.931, "beta": 100.51}, "sites": [["Na", "2a", 0, 0, 0], ["Na", "4i", 0.3246, 0, 0.6479], ["Na", "4i", 0.3361, 0, 0.1926], ["Np", "2c", 0, 0, 0.5], ["O", "4i", 0.1468, 0, 0.5637], ["O", "4i", 0.4967, 0, 0.716]]}}, "values": {"formation_energy_eV_per_atom": -1.983, "energy_above_hull_meV_per_atom": 50, "cohesive_energy_eV_per_atom": 4.09, "band_gap_eV": 0.43, "gap_is_direct": true, "least_direct_gap_eV": 0.43, "density_g_per_cm3": 4.08, "volume_Å3_per_atom": 16.92, "magnetic_order": "antiferromagnetic", "kind_of_order_is_decided_in_this_method": true, "net_moment_μB_per_formula_unit": 0.0, "formation_energy_with_spin_orbit_eV_per_atom": -1.983, "band_gap_with_spin_orbit_eV": 0.25, "dimensions_of_bonding": 3, "is_polar": false, "nearest_neighbours_Å": {"Np–O": 2.17, "Na–O": 2.31}, "neighbours": {"Na1": "4 O at 2.55 Å [NaO₄ square, angles 86 to 94°]", "Na2": "4 O (2 at 2.32, 1 at 2.39 and 1 at 2.46 Å) [NaO₄, with angles of 84, 98, 99 and 176°]", "Na3": "3 O (2 at 2.31 and 1 at 2.36 Å) [NaO₃, with angles of 86 and 98°]", "Np": "6 O (2 at 2.17 and 4 at 2.34 Å) [NpO₆ octahedron, angles 84 to 96°]", "O1": "1 Np at 2.17 Å and 5 Na (2 at 2.31, 2 at 2.32 and 1 at 2.39 Å)", "O2": "2 Np at 2.34 Å and 4 Na (1 at 2.36, 1 at 2.46 and 2 at 2.55 Å)"}, "shortest_distances_of_other_pairs_Å": {"Na–Na": 3.0, "Na–Np": 3.3, "Np–Np": 3.49}, "lowest_mixture_of_other_formulas": [{"formula": "Na3NpO4", "space_group": "Fmmm", "share_of_atoms": 0.8, "formation_energy_eV_per_atom": -2.541}, {"formula": "Na", "share_of_atoms": 0.2}], "energy_above_that_mixture_meV_per_atom": 50}, "notes_on_the_results": {"notes": ["Through its 4 O, Na1 shares edges with 2 Na and 2 Np, and corners with 8 Na (Na–O–Na 87 to 95°) and 4 Np. Through its 4 O, Na2 shares edges with 3 Na and 2 Np, and corners with 9 Na (Na–O–Na 87 to 177°) and 1 Np. Through its 3 O, Na3 shares edges with 1 Na and 2 Np, and corners with 9 Na (Na–O–Na 87 to 177°). Through its 6 O, Np shares edges with 10 Na and 2 Np, and corners with 6 Na.", "In its magnetic order, a distortion strains the crystal by up to 0.2%, which is averaged out in the structure that is given."]}, "run_times": {"relaxation_and_ground_state": ["The learned potential PET-OMat, first guess at the structure, which DFT may not use (10 atoms): 7 s on 4 vCPUs (AMD EPYC).", "r²SCAN single point, 2 runs (10 atoms): 35 s (288 k-points, light settings) and 72 s (60 k-points, spin-polarised) on 4 vCPUs (Intel Xeon).", "r²SCAN single point, 17 runs (spin-polarised): from 33 s (20 atoms, 144 k-points, light settings) to 6.7 min (40 atoms, 80 k-points) on 16 vCPUs, summing to 46 min.", "r²SCAN relaxation, 3 runs (spin-polarised): from 3.1 min (20 atoms, 64 k-points, 7 steps) to 3.7 min (20 atoms, 60 k-points, 8 steps) on 16 vCPUs, summing to 9.9 min.", "r²SCAN relaxation (40 atoms, 32 k-points, spin-polarised, 7 steps): 18 min on 32 vCPUs (Intel Xeon).", "r²SCAN relaxation, with its SCF unconverged (40 atoms, 32 k-points, spin-polarised): 3.4 min on 16 vCPUs (Intel Xeon).", "r²SCAN single point with band energies, 3 runs (20 atoms, spin-polarised): from 65 s (48 k-points, bands at 12 k-points) to 2.9 min (160 k-points, bands at 204 k-points) on 16 vCPUs (Intel Xeon), summing to 5.7 min.", "r²SCAN+SOC single point with band energies, 2 runs (20 atoms, 48 k-points): 21 min (bands at 12 k-points) and 42 min (with a search for the band edges over many further k-points) on 16 vCPUs (Intel Xeon).", "Together these used 44 vCPU-hours."]}}